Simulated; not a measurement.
{"formula": "Sr2Cu(HSeO3)2(SeO3)2", "space_group": "P-1", "property": "vacancy", "of": {"defect": "Se vacancy", "site": ["Se", "2i", 0.1959, 0.5458, 0.778], "charge": 0}, "method": {"name": "r²SCAN supercell, relaxed in a fixed cell", "program": "dft", "known_error": "In 25 pure metals the vacancy's energy was 0.3 eV from the measured one on average and up to 1.1 eV off, and five vacancies other than O's in compounds with a gap were 0.2 to 1.1 eV too low; no alloy or metallic compound was checked, and of magnetic compounds only two oxides, whose O vacancies were 0.3 and 0.9 eV too high."}, "notes": ["It is in an antiferromagnetic supercell of 126 atoms that repeats every 12.1 Å.", "In the compound the chemical potential of Se is at most its element's, and wherever it is lower, the vacancy costs less by as much.", "Only the neutral defect was calculated, though in a crystal with a gap a charged one may cost less.", "An element's sites are numbered in the order in which the structure lists them.", "The remaining notes are on the crystal's structure and ground state.", "r²SCAN can choose the wrong magnetic order, or give one to a crystal that really has none."], "caution": "Some of these results are doubtful; see the notes after them.", "structure": {"cell": {"a": 5.269, "b": 6.997, "c": 9.157, "alpha": 66.76, "beta": 75.6, "gamma": 80.44}, "sites": [["Sr", "2i", 0.1692, 0.1913, 0.5586], ["Cu", "1a", 0, 0, 0], ["H", "2i", 0.3691, 0.5966, 0.2423], ["Se", "2i", 0.1959, 0.5458, 0.778], ["Se", "2i", 0.3997, 0.0352, 0.185], ["O", "2i", 0.1277, 0.5301, 0.6147], ["O", "2i", 0.1323, 0.7952, 0.7549], ["O", "2i", 0.2034, 0.8689, 0.1708], ["O", "2i", 0.3058, 0.1117, 0.8374], ["O", "2i", 0.3361, 0.9625, 0.3877], ["O", "2i", 0.4459, 0.4514, 0.2787]], "relaxed_in": "r²SCAN", "starting_structure": "a calculated one from the Materials Project"}, "values": {"formation_energy_with_its_atom_put_in_its_element_eV": 4.65, "the_same_with_no_atom_moved_eV": 8.85, "element_as": "trigonal Se (space group P3_121)", "change_of_net_moment_muB": 0.0}, "ground_state": {"method": "r²SCAN", "program": "dft", "energy_above_hull_meV_per_atom": 0, "magnetic_order": "antiferromagnetic"}, "notes_on_the_results": {"notes": ["Those differ slightly, which adds to the error of any difference between the runs, and can by itself fail a check.", "Of the sites that DFT relaxed, the cheapest is Se1.", "Relaxing moves the nearest atoms: 3 O by between 1.03 Å inwards and 0.17 Å outwards. That counts only the distance from the site, and the whole move is up to 1.55 Å. The distances that shorten by 0.4 Å or more, to under 3.6 Å, are 1 O–O from 2.65 to 1.38 Å, 1 O–O from 2.61 to 1.51 Å, 1 O–Sr from 5.17 to 3.58 Å, 1 H–O from 3.46 to 1.93 Å, 1 O–O from 4.51 to 3.10 Å, 1 H–O from 3.09 to 2.56 Å and 2 more, which may include new bonds. One further H atom moves by 0.7 Å.", "The crystal's gap in r²SCAN is 1.91 eV, and the vacancy leaves 2.0 electrons in it, about 1.2 eV above the valence band.", "A learned potential (PET-OMat) gave DFT its first guesses. It also pushed the atoms around this vacancy to look for other minima, and the lowest that it reached in that way led DFT to a higher form. 12 further starting structures for DFT had a new bond between two of the vacancy's anions, or one anion moved into the empty site. One of the first kind gave the lowest form. Also relaxed: Se1 from a starting structure with bonded anions, 0.12 eV higher (its largest move is O's 1.43 Å, its shortest new contact is O–O at 1.26 Å and its highest filled level lies about 0.4 eV above the valence band); Se1 from its first guess, 0.12 eV higher (its largest move is O's 1.63 Å, its shortest new contact is O–O at 1.34 Å and its highest filled level lies about 1.2 eV above the valence band); Se2 from its first guess, 0.12 eV higher (its largest move is O's 1.79 Å, its shortest new contact is O–O at 1.43 Å and its highest filled level lies about 0.8 eV above the valence band); Se1 from a pushed guess, 0.17 eV higher; Se2 from a starting structure with an anion in the empty site, 0.72 eV higher; Se2 from a starting structure with bonded anions, 0.88 eV higher; Se2 from a starting structure with an anion in the empty site, 0.89 eV higher; Se1 from a starting structure with an anion in the empty site, 1.06 eV higher; Se1 from a starting structure with bonded anions, 1.34 eV higher; Se2 from a starting structure with bonded anions, 1.70 eV higher; Se2 from the undistorted crystal, 2.74 eV higher; Se1 from the undistorted crystal, 3.00 eV higher.", "The remaining notes are on the crystal's structure and ground state.", "Learned potentials relaxed some other structures of this formula and put them higher, and DFT didn't calculate them, so one may still be lower.", "Without a U, the gap in r²SCAN of a compound with moments on an open d shell can be several times too narrow."]}, "run_times": {"this_property": ["The learned potential PET-OMat, relaxations of a supercell with a vacancy (125 atoms, 2 defect positions): 7.4 min on 16 vCPUs (AMD EPYC).", "r²SCAN relaxation in a fixed cell, 18 runs (4 k-points, spin-polarised): from 2.1 min (126 atoms, 7 steps) to 18 min (125 atoms, 14 steps) on 16 vCPUs, summing to 2.0 h.", "r²SCAN single point, 8 runs (spin-polarised): from 15 s (42 atoms, 12 k-points) to 6.1 min (125 atoms, 4 k-points) on 16 vCPUs (Intel Xeon), summing to 26 min.", "r²SCAN single point, with its SCF unconverged (125 atoms, 4 k-points, spin-polarised): 23 min on 16 vCPUs (Intel Xeon).", "r²SCAN single point (125 atoms, 4 k-points, spin-polarised): 29 min on 32 vCPUs (Intel Xeon).", "r²SCAN relaxation in a fixed cell (125 atoms, 4 k-points, spin-polarised, 18 steps): 75 min on 16 vCPUs (Intel Xeon).", "Together these used 83 vCPU-hours.", "Its runs, timed or not, include those on the perfect crystal, but not any shared ones behind its element's energy."]}}